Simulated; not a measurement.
{"formula": "ZrCrSi", "space_group": "P4/nmm", "property": "relaxed structure and formation energy", "method": {"name": "r²SCAN", "program": "dft", "known_error": "On magnetic metals in our tests, it missed measured formation enthalpies by 0.08 eV per atom and volumes by 2% on average. Its competing phases and elements may have used any of our builds. Put on one zero, their energies agreed within 0.13 meV per atom in nine of ten, but about one magnetic run in fifty ended in another state."}, "notes": ["A learned potential took the relaxation's first steps, and DFT finished it. No distortion of lower symmetry was looked for, except any that an order of spins or orbitals brings, so the crystal may be unstable against one.", "The hull is built from a list of measured and predicted phases of these elements, in the same method. Most of those were relaxed by a learned potential and then loosely by DFT, which in a few left the potential's cell as it was.", "In our tests the cohesive energies of 22 transition metals missed by 0.4 eV per atom on average, and a compound carries its elements' errors in proportion.", "The states at the Fermi level are averaged over about 0.1 eV.", "The formation energy is relative to ω-Zr (lower in r²SCAN than its usual form), antiferromagnetic bcc Cr and diamond Si.", "r²SCAN puts the magnetic metals Cr, Fe and Co too low in energy beside many of their compounds, so one that has been made can seem unstable, most of all where that element is among its competing phases. In our tests, the formation energies of CoSb, Co₂P, Zr₂Co, HfCo₂, FeGe, FeSi and Cr₃Si lay about 0.1 to 0.2 eV per atom above measured ones, but those of Pt's alloys with Cr or Fe (CrPt₃, FePt, FePt₃ and Fe₃Pt) lay about as far below.", "r²SCAN can give a metal moments that are too large, or that the real one lacks, and can choose the wrong order.", "r²SCAN's large moments on Cr made several metals' volumes over 5% too large in our tests."], "structure": {"origin_choice": 2, "cell": {"a": 3.753, "c": 7.061}, "sites": [["Zr", "2c", 0.25, 0.25, 0.3541], ["Cr", "2a", 0.75, 0.25, 0], ["Si", "2c", 0.25, 0.25, 0.7515]], "relaxed_in": "r²SCAN", "before_relaxation": {"source": "a guess, made by putting other elements into another crystal's structure, and relaxing or resizing it with learned potentials", "space_group": "P4/nmm", "origin_choice": 2, "cell": {"a": 3.682, "c": 6.963}, "sites": [["Zr", "2c", 0.25, 0.25, 0.3505], ["Cr", "2a", 0.75, 0.25, 0], ["Si", "2c", 0.25, 0.25, 0.7638]]}}, "values": {"formation_energy_eV_per_atom": -0.658, "energy_above_hull_meV_per_atom": 0, "cohesive_energy_eV_per_atom": 5.27, "band_gap_eV": 0.0, "states_at_fermi_level_per_eV_per_atom": 0.38, "unenhanced_sommerfeld_coefficient_mJ_per_K2_per_mol_of_atoms": 0.89, "density_g_per_cm3": 5.72, "volume_Å3_per_atom": 16.57, "magnetic_order": "antiferromagnetic", "kind_of_order_is_decided_in_this_method": true, "net_moment_μB_per_formula_unit": 0.0, "dimensions_of_bonding": 3, "is_polar": false, "nearest_neighbours_Å": {"Cr–Si": 2.57, "Zr–Si": 2.76}, "neighbours": {"Zr": "5 Si (4 at 2.76 and 1 at 2.81 Å), 4 Cr at 3.13 Å and 8 Zr (4 at 3.36 and 4 at 3.75 Å)", "Cr": "4 Si at 2.57 Å, 4 Cr at 2.65 Å and 4 Zr at 3.13 Å [cuboctahedron]", "Si": "4 Cr at 2.57 Å and 5 Zr (4 at 2.76 and 1 at 2.81 Å)"}, "shortest_distances_of_other_pairs_Å": {"Si–Si": 3.75}, "lowest_mixture_of_other_formulas": [{"formula": "ZrSi", "space_group": "Cmcm", "share_of_atoms": 0.667, "formation_energy_eV_per_atom": -0.98, "structure_is_from": "the Materials Project"}, {"formula": "Cr", "share_of_atoms": 0.333}], "energy_above_that_mixture_meV_per_atom": -4}, "notes_on_the_results": {"notes": ["Another structure of this formula, one from the Materials Project in space group Pnma, lies 25 meV per atom above the crystal.", "The relaxed crystal is itself among the listed phases, one built by analogy with a form of ZrVSi."]}, "run_times": {"relaxation_and_ground_state": ["The learned potential PET-OMat, first guess at the structure, which DFT may not use (6 atoms): 9 s on 4 vCPUs (Intel Xeon).", "r²SCAN single point, 29 runs: from 5 s (6 atoms, 384 k-points, light settings) to 39 s (12 atoms, 192 k-points, spin-polarised, light settings) on 4 vCPUs (Intel Xeon), summing to 8.4 min.", "r²SCAN single point, 7 runs (spin-polarised): from 9 s (12 atoms, 192 k-points, light settings) to 33 s (24 atoms, 96 k-points, light settings) on 16 vCPUs (Intel Xeon), summing to 2.0 min.", "r²SCAN relaxation, 9 runs (spin-polarised): from 6 s (6 atoms, 384 k-points, 2 steps) to 31 s (12 atoms, 200 k-points, 11 steps) on 16 vCPUs (Intel Xeon), summing to 2.5 min.", "r²SCAN single point with band energies (12 atoms, 484 k-points, bands at 130 k-points, spin-polarised): 22 s on 16 vCPUs (Intel Xeon).", "Together these used 1.9 vCPU-hours."]}}